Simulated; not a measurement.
{"formula": "CsRb2AsF6", "space_group": "P2_1/c", "property": "relaxed structure and formation energy", "method": {"name": "r²SCAN", "program": "dft", "known_error": "On oxides and halides in our tests, it missed measured formation enthalpies by 0.07 eV per atom and volumes by 1% on average. Its competing phases and elements may have used any of our builds. Put on one zero, their energies agreed within 0.13 meV per atom in nine of ten, but about one magnetic run in fifty ended in another state."}, "notes": ["A learned potential took the relaxation's first steps, and DFT finished it. No distortion of lower symmetry was looked for, except any that an order of spins or orbitals brings, so the crystal may be unstable against one.", "The hull is built from a list of measured and predicted phases of these elements, in the same method. Most of those were relaxed by a learned potential and then loosely by DFT, which in a few left the potential's cell as it was.", "A label such as F1 counts that element's sites, in the structure's order.", "The formation energy is relative to bcc Cs, bcc Rb, black As (not its usual form) and F₂ molecules.", "The gap of a halide in r²SCAN is typically 25 to 35% too narrow, by our tests."], "structure": {"cell": {"a": 6.501, "b": 6.956, "c": 11.186, "beta": 124.28}, "sites": [["Cs", "2a", 0, 0, 0], ["Rb", "4e", 0.2234, 0.0479, 0.7396], ["As", "2d", 0.5, 0, 0.5], ["F", "4e", 0.2035, 0.1589, 0.4647], ["F", "4e", 0.2657, 0.7378, 0.9141], ["F", "4e", 0.4116, 0.0775, 0.2983]], "relaxed_in": "r²SCAN", "before_relaxation": {"source": "a calculated one from the Alexandria database", "space_group": "P2_1/c", "cell": {"a": 6.608, "b": 6.988, "c": 11.476, "beta": 124.6}, "sites": [["Cs", "2a", 0, 0, 0], ["Rb", "4e", 0.2264, 0.0452, 0.7405], ["As", "2d", 0.5, 0, 0.5], ["F", "4e", 0.2038, 0.1611, 0.4625], ["F", "4e", 0.2687, 0.7403, 0.9184], ["F", "4e", 0.4081, 0.0718, 0.2988]]}}, "values": {"formation_energy_eV_per_atom": -2.636, "energy_above_hull_meV_per_atom": 89, "cohesive_energy_eV_per_atom": 3.67, "band_gap_eV": 4.94, "gap_is_direct": true, "least_direct_gap_eV": 4.94, "density_g_per_cm3": 3.92, "volume_Å3_per_atom": 20.9, "magnetic_order": "none", "dimensions_of_bonding": 3, "is_polar": false, "nearest_neighbours_Å": {"As–F": 2.06, "Rb–F": 2.78, "Cs–F": 2.85}, "neighbours": {"Cs": "6 F (2 at 2.85, 2 at 2.92 and 2 at 3.02 Å) [CsF₆ octahedron, angles 79 to 101°]", "Rb": "7 F at 2.78 to 3.30 Å [1 more F at 3.71 Å]", "As": "6 F (4 at 2.06 and 2 at 2.08 Å) [AsF₆ octahedron]", "F1": "1 As at 2.06 Å, 3 Rb (1 at 2.80, 1 at 3.10 and 1 at 3.30 Å) and 1 Cs at 2.85 Å", "F2": "1 As at 2.08 Å, 2 Rb at 2.82 and 2.94 Å and 1 Cs at 3.02 Å", "F3": "1 As at 2.06 Å, 2 Rb at 2.78 and 2.80 Å and 1 Cs at 2.92 Å"}, "shortest_distances_of_other_pairs_Å": {"Cs–Rb": 3.85}, "lowest_mixture_of_other_formulas": [{"formula": "Cs2AsF5", "space_group": "Cmcm", "share_of_atoms": 0.4, "formation_energy_eV_per_atom": -2.691, "structure_is_by_analogy": true}, {"formula": "Rb2AsF5", "space_group": "Cmcm", "share_of_atoms": 0.4, "formation_energy_eV_per_atom": -2.688, "structure_is_by_analogy": true}, {"formula": "RbF", "space_group": "Fm-3m", "share_of_atoms": 0.2, "formation_energy_eV_per_atom": -2.87, "structure_is_from": "the Materials Project"}], "energy_above_that_mixture_meV_per_atom": 89}, "notes_on_the_results": {"notes": ["Another structure of this formula, one from the Materials Project in space group Fm-3m, lies 63 meV per atom above the crystal.", "No moments survive from a start with parallel spins.", "The band gap is direct, at the zone-boundary point k = (0, 0.5, 0.5). The valence bands are as high at the zone-boundary point k = (0.5, 0, 0), to within 0.01 eV. The conduction bands are as low at a point near k = (0, 0.33, 0), to within 0.01 eV. Here k is in the reciprocal axes of the conventional cell."]}, "run_times": {"relaxation_and_ground_state": ["The learned potential PET-MAD, first guess at the structure, which DFT may not use (20 atoms): 11 s on 4 vCPUs (Intel Xeon).", "r²SCAN single point (20 atoms, 24 k-points, spin-polarised): 29 s on 4 vCPUs (Intel Xeon).", "r²SCAN single point (20 atoms, 96 k-points): 16 s on 16 vCPUs (Intel Xeon).", "r²SCAN relaxation (20 atoms, 24 k-points, 5 steps): 10 s on 16 vCPUs (Intel Xeon).", "r²SCAN single point with band energies, 2 runs (20 atoms, 24 k-points): 11 s (bands at 31 k-points) and 19 s (bands at 82 k-points) on 16 vCPUs (Intel Xeon).", "Together these used 18 vCPU-minutes."]}}